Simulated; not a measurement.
{"formula": "Ti2Ir2BiSb", "space_group": "Pm", "property": "Mössbauer parameters", "of": {"nucleus": "121Sb"}, "method": {"name": "r²SCAN", "program": "dft", "known_error": "In our tests its isomer shifts missed 16 measured ones by 0.5 mm/s on average, and its quadrupole couplings missed 83 measured ones of various elements, three of them Sb's, by 10% in the median."}, "notes": ["The parameters are for atoms at rest. Velocities are for the γ ray of 37.13 keV. The coupling is eQVzz, for the ground level's tabulated quadrupole moment Q of −543 mb (Stone, IAEA, INDC(NDS)-0833, 2021). A site's number counts its element's sites in the structure's order.", "The isomer shift is against InSb, from the density at the nucleus by a straight line that is fitted to the measured shifts of 16 sites. In our tests that line put InSb itself at +0.47 mm/s, and not at zero. How well it ranks similar crystals hasn't been tested.", "Spin–orbit coupling is left out, which can move the gradients at and beside Ir, Bi and Sb. In our tests it moved some heavy elements' by next to nothing, and Bi's in Bi₂Se₃ by over half.", "The remaining notes are on the crystal's structure and ground state.", "With spin–orbit coupling a gap in r²SCAN is usually too narrow, so it needn't be nearer the real one than the gap without."], "caution": "The crystal's structure or ground state is in some doubt; see the notes after the results.", "values": {"sites": {"Sb1": {"isomer_shift_mm_per_s": 2.94, "quadrupole_coupling_mm_per_s": 0.23, "Vzz_1e21_V_per_m2": -0.53, "asymmetry": 0.21, "Vzz_axis": "along c (towards a neighbouring Ir)"}, "Sb2": {"isomer_shift_mm_per_s": 2.96, "quadrupole_coupling_mm_per_s": 0.48, "Vzz_1e21_V_per_m2": -1.09, "asymmetry": 0.08, "Vzz_axis": "towards a neighbouring Ir"}, "Sb3": {"isomer_shift_mm_per_s": 2.92, "quadrupole_coupling_mm_per_s": -0.55, "Vzz_1e21_V_per_m2": 1.26, "asymmetry": 0.43, "Vzz_axis": "along b"}, "Sb4": {"isomer_shift_mm_per_s": 2.93, "quadrupole_coupling_mm_per_s": -0.66, "Vzz_1e21_V_per_m2": 1.51, "asymmetry": 0.31, "Vzz_axis": "towards a neighbouring Ir"}}, "mean_isomer_shift_mm_per_s": 2.94}, "structure": {"cell": {"a": 10.741, "b": 4.38, "c": 10.758, "beta": 109.5}, "sites": [["Ti", "1a", 0, 0, 0], ["Ti", "1a", 0.246, 0, 0.7508], ["Ti", "1a", 0.497, 0, 0.503], ["Ti", "1a", 0.7477, 0, 0.2569], ["Ti", "1b", 0.1228, 0.5, 0.3825], ["Ti", "1b", 0.3727, 0.5, 0.1272], ["Ti", "1b", 0.6209, 0.5, 0.8759], ["Ti", "1b", 0.8743, 0.5, 0.6267], ["Ir", "1a", 0.0021, 0, 0.7515], ["Ir", "1a", 0.2452, 0, 0.507], ["Ir", "1a", 0.5034, 0, 0.2582], ["Ir", "1a", 0.7473, 0, 0.0021], ["Ir", "1b", 0.1246, 0.5, 0.1211], ["Ir", "1b", 0.368, 0.5, 0.8726], ["Ir", "1b", 0.6163, 0.5, 0.6226], ["Ir", "1b", 0.8735, 0.5, 0.3851], ["Bi", "1a", 0.2482, 0, 0.2545], ["Bi", "1a", 0.4966, 0, 0.003], ["Bi", "1a", 0.7481, 0, 0.7512], ["Bi", "1b", 0.8746, 0.5, 0.1305], ["Sb", "1a", 0.9972, 0, 0.5034], ["Sb", "1b", 0.1225, 0.5, 0.8752], ["Sb", "1b", 0.3713, 0.5, 0.6272], ["Sb", "1b", 0.6229, 0.5, 0.3789]], "relaxed_in": "r²SCAN", "starting_structure": "a calculated one from the Open Quantum Materials Database"}, "ground_state": {"method": "r²SCAN", "program": "dft", "energy_above_hull_meV_per_atom": 40, "magnetic_order": "none"}, "notes_on_the_results": {"notes": ["By Löwdin's projections, Sb2's valence shell holds 1.56 s and 3.66 p electrons, of which the p orbital along the axis of Vzz holds 1.22 electrons, and the two across it 1.22 each on average; Sb3's valence shell holds 1.56 s and 3.67 p electrons, of which the p orbital along the axis of Vzz holds 1.22 electrons, and the two across it 1.22 each on average; Sb4's valence shell holds 1.56 s and 3.66 p electrons, of which the p orbital along the axis of Vzz holds 1.22 electrons, and the two across it 1.22 each on average. These counts move charge from anions to cations, so they compare only between sites with like neighbours, and to about 0.03 electron. In our tests an imbalance of under 0.2 electron followed the gradient poorly. In a few test crystals an s electron was worth about −19 mm/s of shift, and a p electron +1.", "The remaining notes are on the crystal's structure and ground state.", "The ground state's band edges weren't searched for again with spin–orbit coupling, so its gap with that may be too wide.", "Without spin–orbit coupling, a narrow gap in r²SCAN of a compound of Sb, Te, Hg or Tl can be too wide as well as too narrow."]}, "run_times": {"this_property": ["r²SCAN single point with electric field gradients (24 atoms, 84 k-points): 76 s on 16 vCPUs (Intel Xeon).", "r²SCAN single point (24 atoms, 84 k-points): 77 s on 16 vCPUs (Intel Xeon).", "Together these used 41 vCPU-minutes."]}}